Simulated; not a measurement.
{"formula": "RbFeNbTe3", "space_group": "P2_1/m", "property": "magnetic ground state among collinear orders", "method": {"name": "r²SCAN+rVV10", "program": "dft", "known_error": "On metals of V to Ni other than oxides and halides in our tests, it told rightly whether a magnet has a net moment or is an antiferromagnet in 82 of 96, made strong magnets' net moments 14% too large on average, and gave moments to 13 of 22 that have no magnetic order. Its competing phases and elements may have used any of our builds. Put on one zero, their energies agreed within 0.13 meV per atom in nine of ten, but about one magnetic run in fifty ended in another state."}, "notes": ["The moments are spins alone, and a site's is that within a sphere whose radius is about 0.4 of its atom's shortest bond.", "A label such as Te2 counts that element's sites, in the structure's order.", "The values with spin–orbit coupling rest on a further run, with no atom moved and the spins started along c. All the others leave it out.", "The polarisation is averaged over about 0.1 eV.", "Moments that are too large can reverse the polarisation's sign, as they do in iron.", "In our tests, without rVV10, r²SCAN made most magnetic metals' net moments too large, a few by over half. A weak moment can be several times too large, and even a large one may not be real.", "r²SCAN puts the magnetic metals Cr, Fe and Co too low in energy beside many of their compounds, so this crystal's energy above the hull may be too high."], "caution": "Some of these results are doubtful; see the notes after them.", "values": {"magnetic_order": "ferrimagnetic", "kind_of_order_is_decided_in_this_method": false, "net_moment_μB_per_formula_unit": 2.0, "magnetisation_T": 0.13, "site_moments_μB": {"Fe": 2.96, "Nb": -0.71, "Te2": 0.03}, "spin_polarisation_at_fermi_level_percent": 48, "with_spin_orbit": {"sizes_of_spin_moments_μB": {"Fe": 2.95, "Nb": 0.71}, "net_spin_moment_μB_per_formula_unit": 2.0}, "without_it_on_the_same_k_points": {"sizes_of_spin_moments_μB": {"Fe": 2.96, "Nb": 0.71}, "net_spin_moment_μB_per_formula_unit": 2.0}, "list_of_orders": [{"order": "parallel spins on Fe with Nb opposed", "energy_meV_per_magnetic_atom": 0}, {"order": "spins opposed in none of the Fe–Fe pairs at 2.76 Å, none at 8.69 Å and all at 9.28 Å", "energy_meV_per_magnetic_atom": 0.0}, {"order": "spins opposed in none of the Fe–Fe pairs at 2.76 Å, all at 8.69 Å and all at 9.28 Å", "energy_meV_per_magnetic_atom": 0.8}, {"order": "spins opposed in none of the Fe–Fe pairs at 2.76 Å, all at 8.69 Å and none at 9.28 Å", "energy_meV_per_magnetic_atom": 1.1}, {"order": "spins opposed in all of the Fe–Fe pairs at 2.76 Å, all at 8.69 Å and all at 9.28 Å (0.5 μB on Nb)", "energy_meV_per_magnetic_atom": 105}]}, "structure": {"cell": {"a": 9.386, "b": 3.921, "c": 10.38, "beta": 114.39}, "sites": [["Rb", "2e", -0.0013, 0.25, 0.2307], ["Fe", "2e", 0.4817, 0.25, 0.9005], ["Nb", "2e", 0.5291, 0.25, 0.3137], ["Te", "2e", 0.2451, 0.25, 0.6508], ["Te", "2e", 0.303, 0.25, 0.0424], ["Te", "2e", 0.6578, 0.25, 0.6229]], "relaxed_in": "r²SCAN+rVV10", "starting_structure": "a calculated one from the Open Quantum Materials Database"}, "ground_state": {"method": "r²SCAN+rVV10", "program": "dft", "energy_above_hull_meV_per_atom": 26}, "notes_on_the_results": {"notes": ["By their coarse meshes of k-points, the list's energies can be several meV off.", "The magnetic order is undecided, since the lowest states are too close to rank with confidence. One of them has opposed spins and no net moment, and the values are for another. Spins are parallel out to 2.76 Å, and opposed in all of the Fe–Nb pairs at 2.93 Å and in none of the Fe–Fe pairs at 3.92 Å.", "This is the lowest state found from 12 collinear starts. The list's distances and energies, per Fe or Nb atom, are from rougher runs with fewer k-points, on the structure relaxed from parallel spins. With the full k-points, and relaxed only where that promised a gain, the best other state lies within 0.1 meV per Fe or Nb atom of it. The list leaves out further states, from +52 up.", "The minority spin has a gap of 0.18 eV, with the Fermi level within 0.05 eV of its lower edge.", "The ground state's bands, in r²SCAN+rVV10, touch or overlap only slightly, and that functional can close a real gap."]}}